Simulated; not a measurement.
{"formula": "Na2LiMnCl6", "space_group": "P1", "property": "effective masses", "method": {"name": "r²SCAN+U without spin–orbit coupling or phonons, as the bare bands' conductivity masses, averaged over each edge's carriers at 300 K", "program": "The DFT code and BoltzTraP2 26.3.1"}, "notes": ["A carrier's mass is the harmonic mean over directions.", "The distance to the next band is the least at one k-point, among the states within 0.1 eV of the edge.", "A density-of-states mass is that of one band with both spins which would hold as many carriers.", "The moments are held in their order, which a real crystal may have lost at 300 K. Another order, even of nearly the same energy, can halve or double a heavy mass.", "Values are capped at 50 mₑ. A heavier mass is only rough, and the interpolation's noise can make it far too light.", "These masses can depend strongly on the U, and with the same U two codes differed by a quarter in one of our tests. Real carriers in such a crystal may hop as small polarons, which are left out.", "Coordinates of k are in the reciprocal axes of the conventional cell.", "The remaining notes are on the crystal's structure and ground state.", "In our tests on five chlorides and bromides, the gap in r²SCAN with a U was up to 1.5 eV too narrow.", "r²SCAN+U can choose the wrong magnetic order, or give one to a crystal that really has none."], "caution": "Some of these results are doubtful; see the notes after them.", "structure": {"cell": {"a": 6.539, "b": 6.736, "c": 6.807, "alpha": 63.45, "beta": 63.41, "gamma": 61.77}, "sites": [["Na", "1a", 0, 0, 0], ["Na", "1a", 0.4796, 0.4629, 0.5337], ["Li", "1a", 0.2398, 0.1918, 0.3528], ["Mn", "1a", 0.6894, 0.6775, 0.9172], ["Cl", "1a", 0.0267, 0.7903, 0.699], ["Cl", "1a", 0.342, 0.5676, 0.1487], ["Cl", "1a", 0.4245, 0.043, 0.6604], ["Cl", "1a", 0.5807, 0.8918, 0.1628], ["Cl", "1a", 0.8057, 0.4459, 0.6937], ["Cl", "1a", 0.9245, 0.3083, 0.1988]], "relaxed_in": "r²SCAN+U (U = 1.7 eV on Mn)", "starting_structure": "a calculated one from the Alexandria database"}, "values": {"electron_mass_mₑ": 11, "electron_masses_by_direction_mₑ": {"at 3° from [10−1]": 4.6, "at 12° from [111]": 20, "at 21° from [1−11]": "over 50"}, "electron_density_of_states_mass_mₑ": 9.3, "effective_density_of_conduction_states_at_300_K_per_cm3": 7.1e+20, "conduction_bottom_at": "zone-boundary point k = (0.5, 0, 0)", "distance_to_the_next_conduction_band_of_its_spin_eV": "over 5", "distance_to_the_conduction_bottom_of_the_other_spin_eV": 2.63, "hole_mass_mₑ": 3.2, "hole_masses_by_direction_mₑ": {"at 12° from [01−1]": 1.5, "at 12° from [1−1−1]": 5.8, "at 14° from a": 9.0}, "hole_density_of_states_mass_mₑ": 2.2, "effective_density_of_valence_states_at_300_K_per_cm3": 8.4e+19, "valence_top_at": "Γ", "distance_to_the_next_valence_band_of_its_spin_eV": 0.52, "distance_to_the_valence_top_of_the_other_spin_eV": 0.56}, "ground_state": {"method": "r²SCAN+U", "program": "dft", "energy_above_hull_meV_per_atom": 32, "magnetic_order": "ferromagnetic", "kind_of_order_is_decided_in_this_method": false}, "notes_on_the_results": {"notes": ["Electrons, whose edge lies at the zone-boundary point k = (0.5, 0, 0): 4.56 mₑ at 3° from [10−1], 20.4 at 12° from [111] and 120 at 21° from [1−11], with a harmonic mean of 10.8. Their density-of-states mass, that of one band with both spins which would hold as many carriers as all their valleys do, is 9.29 mₑ. At the edge's own wavevector, the next band of its spin lies 6.32 eV higher. Among the states within 0.1 eV of the edge, that vertical distance falls to about 5.28 eV. The other spin's edge lies about 2.63 eV higher.", "The gap of these bands, 0.77 eV, is well under HSE06's, 1.82, but HSE06 can overstate the gaps of such compounds, so either may be the nearer.", "The remaining notes are on the crystal's structure and ground state.", "The magnetic order is undecided, since the lowest states are too close to rank with confidence.", "The gap depends on the order: in r²SCAN+U and on the same k-points, another state, with opposed spins and no net moment, has a gap that is 0.09 eV wider."], "on_the_method": {"known_error": "We have no test on magnets or on bands as narrow as its electrons' and holes', whose masses depend strongly on the functional and the U, and whose real carriers often hop as small polarons."}}, "run_times": {"this_property": ["r²SCAN+U single point with band energies, 6 runs (10 atoms, 192 k-points, spin-polarised): from 27 s (bands at 7 k-points) to 72 s (bands at 294 k-points) on 16 vCPUs, summing to 4.5 min.", "BoltzTraP2, band interpolation and Boltzmann transport (10 atoms, 2 bands, 389 irreducible k-points): 9 s on 4 vCPUs (Intel Xeon).", "Together these used 73 vCPU-minutes."]}}